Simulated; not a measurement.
{"formula": "ThOS", "space_group": "P4/nmm", "property": "the band gap in LAK, TASK, mTASK or HLE17, semilocal stand-ins for a hybrid", "method": {"name": "a meta-GGA made for gaps, starting from the crystal as relaxed in r²SCAN", "program": "VASP 6.6.1", "settings": {"functional": "TASK"}, "run_in": "TASK", "in_general": "Each meta-GGA is self-consistent on the ground state's structure and magnetic order, without spin–orbit coupling. Against measured gaps, our mean signed errors for s–p semiconductors and for insulators over 4.5 eV were: TASK +0.1 and −0.5 eV, mTASK +0.4 and +0.5, LAK −0.2 and −2.4, HLE17 −0.3 and −1.7, and r²SCAN −0.6 and −2.5. All were low for oxides with empty d shells, and TASK averaged −0.7 in oxides and fluorides. VASP gives the levels, and our own scripts find the band edges. Any check in GPAW calls Libxc through a wrapper of our own for LAK and HLE17, and makes some of its PAW files afresh."}, "structure": {"origin_choice": 2, "cell": {"a": 3.977, "c": 6.772}, "sites": [["Th", "2c", 0.25, 0.25, 0.1995], ["O", "2a", 0.75, 0.25, 0], ["S", "2c", 0.25, 0.25, 0.6393]], "relaxed_in": "r²SCAN", "starting_structure": "a measured one from the Crystallography Open Database"}, "values": {"band_gap_in_TASK_in_eV": 2.11, "excess_of_the_least_direct_gap_over_the_band_gap_in_TASK_in_eV": 0}, "notes_on_the_results": {"notes": ["Band gap in TASK, by VASP, on the structure that r²SCAN gave: 2.11 eV, direct, at Γ.", "Band gap in r²SCAN itself, by our DFT code in the ground state: 1.53 eV, direct, at Γ."]}, "run_times": {"this_calculation": ["VASP, TASK ground state and band-edge search (6 atoms, 96 k-points): 3.0 min on 16 vCPUs (AMD EPYC)."]}}